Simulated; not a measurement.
{"formula": "CuPS3", "space_group": "P4_2/mnm", "property": "vacancy", "of": {"defect": "S vacancy", "site": ["S", "4f", 0.2089, 0.2089, 0], "charge": 0}, "method": {"name": "r²SCAN supercell, relaxed in a fixed cell", "program": "dft", "known_error": "In 25 pure metals the vacancy's energy was 0.3 eV from the measured one on average and up to 1.1 eV off, and five vacancies other than O's in compounds with a gap were 0.2 to 1.1 eV too low; no alloy or metallic compound was checked, and of magnetic compounds only two oxides, whose O vacancies were 0.3 and 0.9 eV too high."}, "notes": ["It is in a supercell of 80 atoms that repeats every 10.6 Å.", "In the compound the chemical potential of S is at most its element's, and wherever it is lower, the vacancy costs less by as much.", "Only the neutral defect was calculated, though in a crystal with a gap a charged one may cost less.", "An element's sites are numbered in the order in which the structure lists them.", "The remaining notes are on the crystal's structure and ground state.", "r²SCAN puts Cu's and Ag's filled d levels too high, so such a compound's gap is typically 0.6 to 1.1 eV too narrow, and can close."], "values": {"formation_energy_with_its_atom_put_in_its_element_eV": 1.29, "the_same_with_no_atom_moved_eV": 1.64, "element_as": "orthorhombic S₈ (space group Fddd)", "change_of_net_moment_muB": 0.0}, "structure": {"cell": {"a": 5.318, "c": 14.903}, "sites": [["Cu", "4d", 0, 0.5, 0.25], ["P", "4e", 0, 0, 0.0957], ["S", "4f", 0.2089, 0.2089, 0], ["S", "8j", 0.2671, 0.2671, 0.3366]], "relaxed_in": "r²SCAN", "starting_structure": "a calculated one from the Materials Project"}, "ground_state": {"method": "r²SCAN", "program": "dft", "energy_above_hull_meV_per_atom": 0, "magnetic_order": "none"}, "notes_on_the_results": {"notes": ["Of the sites that DFT relaxed, the cheapest is S1.", "Relaxing moves the nearest atoms: 2 P by 0.02 Å inwards. The only distance that shortens by 0.4 Å or more, to under 3.6 Å, is P–P, from 2.85 to 2.37 Å.", "The crystal's gap in r²SCAN is 1.41 eV, and the vacancy leaves 2.0 empty states in it, about 1.0 eV above the valence band. Its filled levels lie in the valence band or near it, so any electrons that it frees lie that low, which doesn't rule out a deep donor.", "A learned potential (PET-OMat) gave DFT its first guesses, and found no other low minimum by pushing the atoms around this vacancy. From the undistorted crystal, DFT reached the same energy. Also relaxed: S2 from its first guess, 0.03 eV higher (its largest move is Cu's 0.52 Å and its shortest new contact is Cu–Cu at 3.31 Å); S2 from a pushed guess, 0.08 eV higher (its largest move is Cu's 0.68 Å and its shortest new contact is Cu–P at 2.33 Å)."]}, "run_times": {"this_property": ["The learned potential PET-OMat, relaxations of a supercell with a vacancy (79 atoms, 2 defect positions): 71 s on 16 vCPUs (AMD EPYC).", "r²SCAN relaxation in a fixed cell, 6 runs (4 k-points): from 20 s (79 atoms, 6 steps) to 29 s (79 atoms, 5 steps) on 16 vCPUs (AMD EPYC), summing to 2.5 min.", "r²SCAN single point, 14 runs (79 atoms): from 16 s (4 k-points) to 60 s (18 k-points) on 16 vCPUs (AMD EPYC), summing to 6.9 min.", "r²SCAN single point, 3 runs: from 8 s (20 atoms, 16 k-points) to 38 s (79 atoms, 4 k-points) on 4 vCPUs (AMD EPYC), summing to 64 s.", "Together these used 2.9 vCPU-hours.", "Its runs, timed or not, include those on the perfect crystal, but not any shared ones behind its element's energy."]}}